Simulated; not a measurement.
{"series": "A film of polar (Pca2₁) ZrO₂ (001), 8 cation planes thick, at the polar bulk's lattice, between Mo(110) electrodes", "what_changes": "the amount of O at the top face", "about": "These values are gathered from the members' own records, and the series may have further members that aren't given here. A pair of members is compared in the methods that have both. The methods disagree on it if two put it in opposite orders, each by more than any stated margin, and it's otherwise too close to tell if one is within that margin. Signs are counted likewise. A percentage is null where the mean size is within the margin. Agreement between methods doesn't show that they're right.", "quantities": [{"quantity": "the electron barrier at the top electrode, with the polarisation pointing towards it, with HSE06's band edges, in eV", "methods_and_checks": ["Each is a shorted, periodic stack at 0 K, relaxed in r²SCAN+rVV10 in VASP from one domain, with interfaces that the learned potential PET-MAD proposed. The other methods are single points on that structure. The electrodes are strained onto the film, by amounts and in cells that can differ between members. An alloy is one ordered arrangement. A stack with an electrode of pure Fe, Co or Ni has collinear spin, and any other has no spin, even if it's magnetic. A barrier is the distance from the Fermi level to the film's band edge, extrapolated to its outermost cations along the straight line of the electrostatic potential at its middle's atoms, whose slope is the field. In a polar (001) fluorite that line is fitted with a tail from each face, which falls to 31% a plane, so its field is the one that the middle would have without the faces' distortions. The values with HSE06's edges are r²SCAN+rVV10's, moved by HSE06's shift of the edge in the film's bulk, so for one bulk their changes are r²SCAN+rVV10's own. These ideal interfaces miss our marks against measured ones, which are rough, oxidised and full of defects. Our 52 barriers with HSE06's edges are a mean of 0.6 eV (28%) off, counting three that we couldn't calculate as wholly wrong, and their changes between electrodes 0.47 eV (94%), with 71% of signs right. In GaN the Fermi level always came out too near the valence band, by up to 1.2 eV. In our own tests, HSE06 in the whole stack differed from its edges alone by a mean of 0.15 eV, and by up to 0.7 (25%). An electrode twice as thick moved two stacks' barriers by up to 0.07 eV (3%), and Quantum ESPRESSO matched VASP's PBEsol barriers to a mean of 0.01 eV (under 1%). Faces of nearly the same energy can have very different barriers, and the search can miss a lower one. Between HfO₂, Hf₀.₅Zr₀.₅O₂ and ZrO₂ on one electrode, beyond the usual shift between those films, 30% of the barriers differed by over 0.25 eV (14% of their mean), and the worst by 2.5 eV, which can reverse the change on switching. So such a difference may come from the face that was found, and not from the film or electrode."], "members": [{"member": "1 O removed for each outermost cation", "note": "The film is reconstructed at the face that the polarisation points towards, which can move a barrier by several tenths of an eV. It has doubts on the k-mesh and a band edge that may pin a lower method.", "HSE06's edges on r²SCAN+rVV10's line-up": 0.84}, {"member": "1/2 O removed for each outermost cation", "note": "The film is reconstructed at the face that the polarisation points towards, which can move a barrier by several tenths of an eV. It has doubts on the k-mesh.", "HSE06's edges on r²SCAN+rVV10's line-up": 1.45}, {"member": "no change", "note": "The film is reconstructed at the face that the polarisation points towards, which can move a barrier by several tenths of an eV.", "HSE06's edges on r²SCAN+rVV10's line-up": 1.8}, {"member": "1/2 O added for each outermost cation", "note": "The film is reconstructed at the face that the polarisation points towards, which can move a barrier by several tenths of an eV. It has doubts on the k-mesh.", "HSE06's edges on r²SCAN+rVV10's line-up": 1.78}, {"member": "1 O added for each outermost cation", "note": "The film is reconstructed at the face that the polarisation points towards, which can move a barrier by several tenths of an eV. It has doubts on the k-mesh.", "HSE06's edges on r²SCAN+rVV10's line-up": 1.82}]}, {"quantity": "the electron barrier at the top electrode, with the polarisation pointing towards it, in eV", "methods_and_checks": ["Each is a shorted, periodic stack at 0 K, relaxed in r²SCAN+rVV10 in VASP from one domain, with interfaces that the learned potential PET-MAD proposed. The other methods are single points on that structure. The electrodes are strained onto the film, by amounts and in cells that can differ between members. An alloy is one ordered arrangement. A stack with an electrode of pure Fe, Co or Ni has collinear spin, and any other has no spin, even if it's magnetic. A barrier is the distance from the Fermi level to the film's band edge, extrapolated to its outermost cations along the straight line of the electrostatic potential at its middle's atoms, whose slope is the field. In a polar (001) fluorite that line is fitted with a tail from each face, which falls to 31% a plane, so its field is the one that the middle would have without the faces' distortions. These ideal interfaces miss our marks against measured ones, which are rough, oxidised and full of defects. Our 52 barriers with HSE06's edges are a mean of 0.6 eV (28%) off, counting three that we couldn't calculate as wholly wrong, and their changes between electrodes 0.47 eV (94%), with 71% of signs right. In GaN the Fermi level always came out too near the valence band, by up to 1.2 eV. In our own tests, HSE06 in the whole stack differed from its edges alone by a mean of 0.15 eV, and by up to 0.7 (25%). An electrode twice as thick moved two stacks' barriers by up to 0.07 eV (3%), and Quantum ESPRESSO matched VASP's PBEsol barriers to a mean of 0.01 eV (under 1%). Faces of nearly the same energy can have very different barriers, and the search can miss a lower one. Between HfO₂, Hf₀.₅Zr₀.₅O₂ and ZrO₂ on one electrode, beyond the usual shift between those films, 30% of the barriers differed by over 0.25 eV (14% of their mean), and the worst by 2.5 eV, which can reverse the change on switching. So such a difference may come from the face that was found, and not from the film or electrode."], "members": [{"member": "1 O removed for each outermost cation", "note": "The film is reconstructed at the face that the polarisation points towards, which can move a barrier by several tenths of an eV. It has doubts on the k-mesh and a band edge that may pin a lower method.", "r²SCAN+rVV10": 0.43, "PBEsol": 0.35, "LDA": 0.33, "RPBE": 0.37, "TASK": 0.53}, {"member": "1/2 O removed for each outermost cation", "note": "The film is reconstructed at the face that the polarisation points towards, which can move a barrier by several tenths of an eV. It has doubts on the k-mesh.", "r²SCAN+rVV10": 1.04, "PBEsol": 0.86, "LDA": 0.82, "RPBE": 0.9, "TASK": 1.26}, {"member": "no change", "note": "The film is reconstructed at the face that the polarisation points towards, which can move a barrier by several tenths of an eV.", "r²SCAN+rVV10": 1.39, "PBEsol": 1.17, "LDA": 1.11, "RPBE": 1.22, "TASK": 1.68}, {"member": "1/2 O added for each outermost cation", "note": "The film is reconstructed at the face that the polarisation points towards, which can move a barrier by several tenths of an eV. It has doubts on the k-mesh.", "r²SCAN+rVV10": 1.37, "PBEsol": 1.16, "LDA": 1.11, "RPBE": 1.21, "TASK": 1.66}, {"member": "1 O added for each outermost cation", "note": "The film is reconstructed at the face that the polarisation points towards, which can move a barrier by several tenths of an eV. It has doubts on the k-mesh.", "r²SCAN+rVV10": 1.41, "PBEsol": 1.2, "LDA": 1.16, "RPBE": 1.25, "TASK": 1.7}], "agreement": {"margin": 0.05, "all methods": {"on_each_member's_sign": {"agree": 5, "disagree": 0}, "on_each_pair's_order": {"agree": 7, "disagree": 0, "too_close_to_tell": 3}}, "PBEsol against r²SCAN+rVV10": {"on_each_member's_sign": {"agree": 5, "disagree": 0}, "on_each_pair's_order": {"agree": 7, "disagree": 0, "too_close_to_tell": 3}, "mean_difference": -0.18, "mean_absolute_difference_as_percent_of_the_mean_size": 16.0, "mean_absolute_difference_in_changes_between_members_as_percent_of_their_mean_size": 13.4}, "LDA against r²SCAN+rVV10": {"on_each_member's_sign": {"agree": 5, "disagree": 0}, "on_each_pair's_order": {"agree": 7, "disagree": 0, "too_close_to_tell": 3}, "mean_difference": -0.222, "mean_absolute_difference_as_percent_of_the_mean_size": 19.7, "mean_absolute_difference_in_changes_between_members_as_percent_of_their_mean_size": 17.3}, "RPBE against r²SCAN+rVV10": {"on_each_member's_sign": {"agree": 5, "disagree": 0}, "on_each_pair's_order": {"agree": 7, "disagree": 0, "too_close_to_tell": 3}, "mean_difference": -0.138, "mean_absolute_difference_as_percent_of_the_mean_size": 12.2, "mean_absolute_difference_in_changes_between_members_as_percent_of_their_mean_size": 10.4}, "TASK against r²SCAN+rVV10": {"on_each_member's_sign": {"agree": 5, "disagree": 0}, "on_each_pair's_order": {"agree": 7, "disagree": 0, "too_close_to_tell": 3}, "mean_difference": 0.238, "mean_absolute_difference_as_percent_of_the_mean_size": 21.1, "mean_absolute_difference_in_changes_between_members_as_percent_of_their_mean_size": 19.5}}}, {"quantity": "the electron barrier at the top electrode, with the polarisation pointing away from it, with HSE06's band edges, in eV", "methods_and_checks": ["Each is a shorted, periodic stack at 0 K, relaxed in r²SCAN+rVV10 in VASP from one domain, with interfaces that the learned potential PET-MAD proposed. The other methods are single points on that structure. The electrodes are strained onto the film, by amounts and in cells that can differ between members. An alloy is one ordered arrangement. A stack with an electrode of pure Fe, Co or Ni has collinear spin, and any other has no spin, even if it's magnetic. A barrier is the distance from the Fermi level to the film's band edge, extrapolated to its outermost cations along the straight line of the electrostatic potential at its middle's atoms, whose slope is the field. In a polar (001) fluorite that line is fitted with a tail from each face, which falls to 31% a plane, so its field is the one that the middle would have without the faces' distortions. The values with HSE06's edges are r²SCAN+rVV10's, moved by HSE06's shift of the edge in the film's bulk, so for one bulk their changes are r²SCAN+rVV10's own. These ideal interfaces miss our marks against measured ones, which are rough, oxidised and full of defects. Our 52 barriers with HSE06's edges are a mean of 0.6 eV (28%) off, counting three that we couldn't calculate as wholly wrong, and their changes between electrodes 0.47 eV (94%), with 71% of signs right. In GaN the Fermi level always came out too near the valence band, by up to 1.2 eV. In our own tests, HSE06 in the whole stack differed from its edges alone by a mean of 0.15 eV, and by up to 0.7 (25%). An electrode twice as thick moved two stacks' barriers by up to 0.07 eV (3%), and Quantum ESPRESSO matched VASP's PBEsol barriers to a mean of 0.01 eV (under 1%). Faces of nearly the same energy can have very different barriers, and the search can miss a lower one. Between HfO₂, Hf₀.₅Zr₀.₅O₂ and ZrO₂ on one electrode, beyond the usual shift between those films, 30% of the barriers differed by over 0.25 eV (14% of their mean), and the worst by 2.5 eV, which can reverse the change on switching. So such a difference may come from the face that was found, and not from the film or electrode."], "members": [{"member": "1 O removed for each outermost cation", "note": "The film is reconstructed at the face that the polarisation points towards, which can move a barrier by several tenths of an eV. It has doubts on the k-mesh and a band edge that may pin a lower method.", "HSE06's edges on r²SCAN+rVV10's line-up": 1.61}, {"member": "1/2 O removed for each outermost cation", "note": "The film is reconstructed at the face that the polarisation points towards, which can move a barrier by several tenths of an eV. It has doubts on the k-mesh.", "HSE06's edges on r²SCAN+rVV10's line-up": 1.75}, {"member": "no change", "note": "The film is reconstructed at the face that the polarisation points towards, which can move a barrier by several tenths of an eV.", "HSE06's edges on r²SCAN+rVV10's line-up": 1.83}, {"member": "1/2 O added for each outermost cation", "note": "The film is reconstructed at the face that the polarisation points towards, which can move a barrier by several tenths of an eV. It has doubts on the k-mesh.", "HSE06's edges on r²SCAN+rVV10's line-up": 1.68}, {"member": "1 O added for each outermost cation", "note": "The film is reconstructed at the face that the polarisation points towards, which can move a barrier by several tenths of an eV. It has doubts on the k-mesh.", "HSE06's edges on r²SCAN+rVV10's line-up": 2.1}]}, {"quantity": "the electron barrier at the top electrode, with the polarisation pointing away from it, in eV", "methods_and_checks": ["Each is a shorted, periodic stack at 0 K, relaxed in r²SCAN+rVV10 in VASP from one domain, with interfaces that the learned potential PET-MAD proposed. The other methods are single points on that structure. The electrodes are strained onto the film, by amounts and in cells that can differ between members. An alloy is one ordered arrangement. A stack with an electrode of pure Fe, Co or Ni has collinear spin, and any other has no spin, even if it's magnetic. A barrier is the distance from the Fermi level to the film's band edge, extrapolated to its outermost cations along the straight line of the electrostatic potential at its middle's atoms, whose slope is the field. In a polar (001) fluorite that line is fitted with a tail from each face, which falls to 31% a plane, so its field is the one that the middle would have without the faces' distortions. These ideal interfaces miss our marks against measured ones, which are rough, oxidised and full of defects. Our 52 barriers with HSE06's edges are a mean of 0.6 eV (28%) off, counting three that we couldn't calculate as wholly wrong, and their changes between electrodes 0.47 eV (94%), with 71% of signs right. In GaN the Fermi level always came out too near the valence band, by up to 1.2 eV. In our own tests, HSE06 in the whole stack differed from its edges alone by a mean of 0.15 eV, and by up to 0.7 (25%). An electrode twice as thick moved two stacks' barriers by up to 0.07 eV (3%), and Quantum ESPRESSO matched VASP's PBEsol barriers to a mean of 0.01 eV (under 1%). Faces of nearly the same energy can have very different barriers, and the search can miss a lower one. Between HfO₂, Hf₀.₅Zr₀.₅O₂ and ZrO₂ on one electrode, beyond the usual shift between those films, 30% of the barriers differed by over 0.25 eV (14% of their mean), and the worst by 2.5 eV, which can reverse the change on switching. So such a difference may come from the face that was found, and not from the film or electrode."], "members": [{"member": "1 O removed for each outermost cation", "note": "The film is reconstructed at the face that the polarisation points towards, which can move a barrier by several tenths of an eV. It has doubts on the k-mesh and a band edge that may pin a lower method.", "r²SCAN+rVV10": 1.2, "PBEsol": 1.0, "LDA": 0.95, "RPBE": 1.05, "TASK": 1.46}, {"member": "1/2 O removed for each outermost cation", "note": "The film is reconstructed at the face that the polarisation points towards, which can move a barrier by several tenths of an eV. It has doubts on the k-mesh.", "r²SCAN+rVV10": 1.34, "PBEsol": 1.12, "LDA": 1.07, "RPBE": 1.17, "TASK": 1.61}, {"member": "no change", "note": "The film is reconstructed at the face that the polarisation points towards, which can move a barrier by several tenths of an eV.", "r²SCAN+rVV10": 1.42, "PBEsol": 1.18, "LDA": 1.14, "RPBE": 1.23, "TASK": 1.7}, {"member": "1/2 O added for each outermost cation", "note": "The film is reconstructed at the face that the polarisation points towards, which can move a barrier by several tenths of an eV. It has doubts on the k-mesh.", "r²SCAN+rVV10": 1.27, "PBEsol": 1.04, "LDA": 1.0, "RPBE": 1.09, "TASK": 1.55}, {"member": "1 O added for each outermost cation", "note": "The film is reconstructed at the face that the polarisation points towards, which can move a barrier by several tenths of an eV. It has doubts on the k-mesh.", "r²SCAN+rVV10": 1.69, "PBEsol": 1.38, "LDA": 1.35, "RPBE": 1.45, "TASK": 2.07}], "agreement": {"margin": 0.05, "all methods": {"on_each_member's_sign": {"agree": 5, "disagree": 0}, "on_each_pair's_order": {"agree": 9, "disagree": 0, "too_close_to_tell": 1}}, "PBEsol against r²SCAN+rVV10": {"on_each_member's_sign": {"agree": 5, "disagree": 0}, "on_each_pair's_order": {"agree": 9, "disagree": 0, "too_close_to_tell": 1}, "mean_difference": -0.24, "mean_absolute_difference_as_percent_of_the_mean_size": 17.3, "mean_absolute_difference_in_changes_between_members_as_percent_of_their_mean_size": 21.2}, "LDA against r²SCAN+rVV10": {"on_each_member's_sign": {"agree": 5, "disagree": 0}, "on_each_pair's_order": {"agree": 9, "disagree": 0, "too_close_to_tell": 1}, "mean_difference": -0.282, "mean_absolute_difference_as_percent_of_the_mean_size": 20.4, "mean_absolute_difference_in_changes_between_members_as_percent_of_their_mean_size": 16.8}, "RPBE against r²SCAN+rVV10": {"on_each_member's_sign": {"agree": 5, "disagree": 0}, "on_each_pair's_order": {"agree": 9, "disagree": 0, "too_close_to_tell": 1}, "mean_difference": -0.186, "mean_absolute_difference_as_percent_of_the_mean_size": 13.4, "mean_absolute_difference_in_changes_between_members_as_percent_of_their_mean_size": 17.7}, "TASK against r²SCAN+rVV10": {"on_each_member's_sign": {"agree": 5, "disagree": 0}, "on_each_pair's_order": {"agree": 10, "disagree": 0}, "mean_difference": 0.294, "mean_absolute_difference_as_percent_of_the_mean_size": 21.2, "mean_absolute_difference_in_changes_between_members_as_percent_of_their_mean_size": 22.1}}}, {"quantity": "the upward polarisation in the film's middle, as a share of the bulk's at the same strain, after relaxing from the upward state", "methods_and_checks": ["Each is a shorted, periodic stack at 0 K, relaxed in r²SCAN+rVV10 in VASP from one domain, with interfaces that the learned potential PET-MAD proposed. The other methods are single points on that structure. The electrodes are strained onto the film, by amounts and in cells that can differ between members. An alloy is one ordered arrangement. A stack with an electrode of pure Fe, Co or Ni has collinear spin, and any other has no spin, even if it's magnetic. The barriers' changes on switching also miss our mark. Eight are a mean of 0.7 eV (130%) from measured ones, which is worse than guessing no change. SrRuO₃'s screening length on BaTiO₃ is 2.1 and 3.4 times two measured ones. An electrode twice as thick moved two stacks' changes by 0.05 eV (14 and 10%). Faces of nearly the same energy can have very different barriers, and the search can miss a lower one. Between HfO₂, Hf₀.₅Zr₀.₅O₂ and ZrO₂ on one electrode, beyond the usual shift between those films, 30% of the barriers differed by over 0.25 eV (14% of their mean), and the worst by 2.5 eV, which can reverse the change on switching. So such a difference may come from the face that was found, and not from the film or electrode."], "members": [{"member": "1 O removed for each outermost cation", "note": "The film is reconstructed at the face that the polarisation points towards, which can move a barrier by several tenths of an eV. It has doubts on the k-mesh and a band edge that may pin a lower method.", "r²SCAN+rVV10": 0.78}, {"member": "1/2 O removed for each outermost cation", "note": "The film is reconstructed at the face that the polarisation points towards, which can move a barrier by several tenths of an eV. It has doubts on the k-mesh.", "r²SCAN+rVV10": 0.92}, {"member": "no change", "note": "The film is reconstructed at the face that the polarisation points towards, which can move a barrier by several tenths of an eV.", "r²SCAN+rVV10": 0.98}, {"member": "1/2 O added for each outermost cation", "note": "The film is reconstructed at the face that the polarisation points towards, which can move a barrier by several tenths of an eV. It has doubts on the k-mesh.", "r²SCAN+rVV10": 0.98}, {"member": "1 O added for each outermost cation", "note": "The film is reconstructed at the face that the polarisation points towards, which can move a barrier by several tenths of an eV. It has doubts on the k-mesh.", "r²SCAN+rVV10": 0.99}]}, {"quantity": "the downward polarisation in the film's middle, as a share of the bulk's at the same strain, after relaxing from the downward state", "methods_and_checks": ["Each is a shorted, periodic stack at 0 K, relaxed in r²SCAN+rVV10 in VASP from one domain, with interfaces that the learned potential PET-MAD proposed. The other methods are single points on that structure. The electrodes are strained onto the film, by amounts and in cells that can differ between members. An alloy is one ordered arrangement. A stack with an electrode of pure Fe, Co or Ni has collinear spin, and any other has no spin, even if it's magnetic. The barriers' changes on switching also miss our mark. Eight are a mean of 0.7 eV (130%) from measured ones, which is worse than guessing no change. SrRuO₃'s screening length on BaTiO₃ is 2.1 and 3.4 times two measured ones. An electrode twice as thick moved two stacks' changes by 0.05 eV (14 and 10%). Faces of nearly the same energy can have very different barriers, and the search can miss a lower one. Between HfO₂, Hf₀.₅Zr₀.₅O₂ and ZrO₂ on one electrode, beyond the usual shift between those films, 30% of the barriers differed by over 0.25 eV (14% of their mean), and the worst by 2.5 eV, which can reverse the change on switching. So such a difference may come from the face that was found, and not from the film or electrode."], "members": [{"member": "1 O removed for each outermost cation", "note": "The film is reconstructed at the face that the polarisation points towards, which can move a barrier by several tenths of an eV. It has doubts on the k-mesh and a band edge that may pin a lower method.", "r²SCAN+rVV10": 1.02}, {"member": "1/2 O removed for each outermost cation", "note": "The film is reconstructed at the face that the polarisation points towards, which can move a barrier by several tenths of an eV. It has doubts on the k-mesh.", "r²SCAN+rVV10": 1.0}, {"member": "1/2 O added for each outermost cation", "note": "The film is reconstructed at the face that the polarisation points towards, which can move a barrier by several tenths of an eV. It has doubts on the k-mesh.", "r²SCAN+rVV10": 1.02}, {"member": "1 O added for each outermost cation", "note": "The film is reconstructed at the face that the polarisation points towards, which can move a barrier by several tenths of an eV. It has doubts on the k-mesh.", "r²SCAN+rVV10": 0.93}]}, {"quantity": "the top electrode's electron barrier with the polarisation pointing away from it, less that with it pointing towards it, in eV", "methods_and_checks": ["Each is a shorted, periodic stack at 0 K, relaxed in r²SCAN+rVV10 in VASP from one domain, with interfaces that the learned potential PET-MAD proposed. The other methods are single points on that structure. The electrodes are strained onto the film, by amounts and in cells that can differ between members. An alloy is one ordered arrangement. A stack with an electrode of pure Fe, Co or Ni has collinear spin, and any other has no spin, even if it's magnetic. A barrier is the distance from the Fermi level to the film's band edge, extrapolated to its outermost cations along the straight line of the electrostatic potential at its middle's atoms, whose slope is the field. In a polar (001) fluorite that line is fitted with a tail from each face, which falls to 31% a plane, so its field is the one that the middle would have without the faces' distortions. A cubic electrode on a perovskite starts from one registry in both polarities, and otherwise each polarity has its own lowest interfaces. A change in their bonding can outweigh the imperfect screening, and reverse the sign. The barriers' changes on switching also miss our mark. Eight are a mean of 0.7 eV (130%) from measured ones, which is worse than guessing no change. SrRuO₃'s screening length on BaTiO₃ is 2.1 and 3.4 times two measured ones. An electrode twice as thick moved two stacks' changes by 0.05 eV (14 and 10%). Faces of nearly the same energy can have very different barriers, and the search can miss a lower one. Between HfO₂, Hf₀.₅Zr₀.₅O₂ and ZrO₂ on one electrode, beyond the usual shift between those films, 30% of the barriers differed by over 0.25 eV (14% of their mean), and the worst by 2.5 eV, which can reverse the change on switching. So such a difference may come from the face that was found, and not from the film or electrode."], "members": [{"member": "1 O removed for each outermost cation", "note": "The film is reconstructed at the face that the polarisation points towards, which can move a barrier by several tenths of an eV. It has doubts on the k-mesh and a band edge that may pin a lower method.", "r²SCAN+rVV10": 0.77, "PBEsol": 0.64, "LDA": 0.62, "RPBE": 0.68, "TASK": 0.93}, {"member": "1/2 O removed for each outermost cation", "note": "The film is reconstructed at the face that the polarisation points towards, which can move a barrier by several tenths of an eV. It has doubts on the k-mesh.", "r²SCAN+rVV10": 0.3, "PBEsol": 0.26, "LDA": 0.25, "RPBE": 0.27, "TASK": 0.35}, {"member": "no change", "note": "The film is reconstructed at the face that the polarisation points towards, which can move a barrier by several tenths of an eV.", "r²SCAN+rVV10": 0.03, "PBEsol": 0.02, "LDA": 0.03, "RPBE": 0.02, "TASK": 0.02}, {"member": "1/2 O added for each outermost cation", "note": "The film is reconstructed at the face that the polarisation points towards, which can move a barrier by several tenths of an eV. It has doubts on the k-mesh.", "r²SCAN+rVV10": -0.1, "PBEsol": -0.11, "LDA": -0.11, "RPBE": -0.12, "TASK": -0.11}, {"member": "1 O added for each outermost cation", "note": "The film is reconstructed at the face that the polarisation points towards, which can move a barrier by several tenths of an eV. It has doubts on the k-mesh.", "r²SCAN+rVV10": 0.28, "PBEsol": 0.19, "LDA": 0.19, "RPBE": 0.2, "TASK": 0.37}], "agreement": {"margin": 0.05, "all methods": {"on_each_member's_sign": {"agree": 4, "disagree": 0, "too_close_to_tell": 1}, "on_each_pair's_order": {"agree": 9, "disagree": 0, "too_close_to_tell": 1}}, "PBEsol against r²SCAN+rVV10": {"on_each_member's_sign": {"agree": 4, "disagree": 0, "too_close_to_tell": 1}, "on_each_pair's_order": {"agree": 9, "disagree": 0, "too_close_to_tell": 1}, "mean_difference": -0.056, "mean_absolute_difference_as_percent_of_the_mean_size": 18.9, "mean_absolute_difference_in_changes_between_members_as_percent_of_their_mean_size": 15.9}, "LDA against r²SCAN+rVV10": {"on_each_member's_sign": {"agree": 4, "disagree": 0, "too_close_to_tell": 1}, "on_each_pair's_order": {"agree": 9, "disagree": 0, "too_close_to_tell": 1}, "mean_difference": -0.06, "mean_absolute_difference_as_percent_of_the_mean_size": 20.3, "mean_absolute_difference_in_changes_between_members_as_percent_of_their_mean_size": 18.9}, "RPBE against r²SCAN+rVV10": {"on_each_member's_sign": {"agree": 4, "disagree": 0, "too_close_to_tell": 1}, "on_each_pair's_order": {"agree": 9, "disagree": 0, "too_close_to_tell": 1}, "mean_difference": -0.046, "mean_absolute_difference_as_percent_of_the_mean_size": 15.5, "mean_absolute_difference_in_changes_between_members_as_percent_of_their_mean_size": 10.9}, "TASK against r²SCAN+rVV10": {"on_each_member's_sign": {"agree": 4, "disagree": 0, "too_close_to_tell": 1}, "on_each_pair's_order": {"agree": 9, "disagree": 0, "too_close_to_tell": 1}, "mean_difference": 0.056, "mean_absolute_difference_as_percent_of_the_mean_size": 21.6, "mean_absolute_difference_in_changes_between_members_as_percent_of_their_mean_size": 21.9}}}, {"quantity": "the top electrode's effective screening length, in Å", "methods_and_checks": ["Each is a shorted, periodic stack at 0 K, relaxed in r²SCAN+rVV10 in VASP from one domain, with interfaces that the learned potential PET-MAD proposed. The other methods are single points on that structure. The electrodes are strained onto the film, by amounts and in cells that can differ between members. An alloy is one ordered arrangement. A stack with an electrode of pure Fe, Co or Ni has collinear spin, and any other has no spin, even if it's magnetic. A barrier is the distance from the Fermi level to the film's band edge, extrapolated to its outermost cations along the straight line of the electrostatic potential at its middle's atoms, whose slope is the field. In a polar (001) fluorite that line is fitted with a tail from each face, which falls to 31% a plane, so its field is the one that the middle would have without the faces' distortions. The effective screening length is ε₀ times the barrier's change on switching, over the displacement field's. A cubic electrode on a perovskite starts from one registry in both polarities, and otherwise each polarity has its own lowest interfaces. A change in their bonding can outweigh the imperfect screening, and reverse the sign. The barriers' changes on switching also miss our mark. Eight are a mean of 0.7 eV (130%) from measured ones, which is worse than guessing no change. SrRuO₃'s screening length on BaTiO₃ is 2.1 and 3.4 times two measured ones. An electrode twice as thick moved two stacks' changes by 0.05 eV (14 and 10%). Faces of nearly the same energy can have very different barriers, and the search can miss a lower one. Between HfO₂, Hf₀.₅Zr₀.₅O₂ and ZrO₂ on one electrode, beyond the usual shift between those films, 30% of the barriers differed by over 0.25 eV (14% of their mean), and the worst by 2.5 eV, which can reverse the change on switching. So such a difference may come from the face that was found, and not from the film or electrode."], "members": [{"member": "1 O removed for each outermost cation", "note": "The film is reconstructed at the face that the polarisation points towards, which can move a barrier by several tenths of an eV. It has doubts on the k-mesh and a band edge that may pin a lower method.", "r²SCAN+rVV10": 0.072}, {"member": "1/2 O removed for each outermost cation", "note": "The film is reconstructed at the face that the polarisation points towards, which can move a barrier by several tenths of an eV. It has doubts on the k-mesh.", "r²SCAN+rVV10": 0.026}, {"member": "no change", "note": "The film is reconstructed at the face that the polarisation points towards, which can move a barrier by several tenths of an eV.", "r²SCAN+rVV10": 0.002}, {"member": "1/2 O added for each outermost cation", "note": "The film is reconstructed at the face that the polarisation points towards, which can move a barrier by several tenths of an eV. It has doubts on the k-mesh.", "r²SCAN+rVV10": -0.008}, {"member": "1 O added for each outermost cation", "note": "The film is reconstructed at the face that the polarisation points towards, which can move a barrier by several tenths of an eV. It has doubts on the k-mesh.", "r²SCAN+rVV10": 0.024}]}, {"quantity": "the built-in voltage, as the top's electron barrier less the bottom's at no displacement field, in V", "methods_and_checks": ["Each is a shorted, periodic stack at 0 K, relaxed in r²SCAN+rVV10 in VASP from one domain, with interfaces that the learned potential PET-MAD proposed. The other methods are single points on that structure. The electrodes are strained onto the film, by amounts and in cells that can differ between members. An alloy is one ordered arrangement. A stack with an electrode of pure Fe, Co or Ni has collinear spin, and any other has no spin, even if it's magnetic. A barrier is the distance from the Fermi level to the film's band edge, extrapolated to its outermost cations along the straight line of the electrostatic potential at its middle's atoms, whose slope is the field. In a polar (001) fluorite that line is fitted with a tail from each face, which falls to 31% a plane, so its field is the one that the middle would have without the faces' distortions. The four built-in voltages that we checked against measurements were a mean of 1.3 V (about 190%) off, and two had the wrong sign. Faces of nearly the same energy can have very different barriers, and the search can miss a lower one. Between HfO₂, Hf₀.₅Zr₀.₅O₂ and ZrO₂ on one electrode, beyond the usual shift between those films, 30% of the barriers differed by over 0.25 eV (14% of their mean), and the worst by 2.5 eV, which can reverse the change on switching. So such a difference may come from the face that was found, and not from the film or electrode."], "members": [{"member": "1 O removed for each outermost cation", "note": "The film is reconstructed at the face that the polarisation points towards, which can move a barrier by several tenths of an eV. It has doubts on the k-mesh and a band edge that may pin a lower method.", "r²SCAN+rVV10": -0.59, "PBEsol": -0.5, "LDA": -0.49, "RPBE": -0.53, "TASK": -0.7}, {"member": "1/2 O removed for each outermost cation", "note": "The film is reconstructed at the face that the polarisation points towards, which can move a barrier by several tenths of an eV. It has doubts on the k-mesh.", "r²SCAN+rVV10": -0.21, "PBEsol": -0.18, "LDA": -0.18, "RPBE": -0.19, "TASK": -0.25}, {"member": "1/2 O added for each outermost cation", "note": "The film is reconstructed at the face that the polarisation points towards, which can move a barrier by several tenths of an eV. It has doubts on the k-mesh.", "r²SCAN+rVV10": -0.11, "PBEsol": -0.1, "LDA": -0.1, "RPBE": -0.11, "TASK": -0.11}, {"member": "1 O added for each outermost cation", "note": "The film is reconstructed at the face that the polarisation points towards, which can move a barrier by several tenths of an eV. It has doubts on the k-mesh.", "r²SCAN+rVV10": 0.17, "PBEsol": 0.14, "LDA": 0.14, "RPBE": 0.14, "TASK": 0.23}], "agreement": {"margin": 0.05, "all methods": {"on_each_member's_sign": {"agree": 4, "disagree": 0}, "on_each_pair's_order": {"agree": 6, "disagree": 0}}, "PBEsol against r²SCAN+rVV10": {"on_each_member's_sign": {"agree": 4, "disagree": 0}, "on_each_pair's_order": {"agree": 6, "disagree": 0}, "mean_difference": 0.025, "mean_absolute_difference_as_percent_of_the_mean_size": 14.8, "mean_absolute_difference_in_changes_between_members_as_percent_of_their_mean_size": 16.0}, "LDA against r²SCAN+rVV10": {"on_each_member's_sign": {"agree": 4, "disagree": 0}, "on_each_pair's_order": {"agree": 6, "disagree": 0}, "mean_difference": 0.0275, "mean_absolute_difference_as_percent_of_the_mean_size": 15.7, "mean_absolute_difference_in_changes_between_members_as_percent_of_their_mean_size": 17.2}, "RPBE against r²SCAN+rVV10": {"on_each_member's_sign": {"agree": 4, "disagree": 0}, "on_each_pair's_order": {"agree": 6, "disagree": 0}, "mean_difference": 0.0125, "mean_absolute_difference_as_percent_of_the_mean_size": 10.2, "mean_absolute_difference_in_changes_between_members_as_percent_of_their_mean_size": 12.2}, "TASK against r²SCAN+rVV10": {"on_each_member's_sign": {"agree": 4, "disagree": 0}, "on_each_pair's_order": {"agree": 6, "disagree": 0}, "mean_difference": -0.0225, "mean_absolute_difference_as_percent_of_the_mean_size": 19.4, "mean_absolute_difference_in_changes_between_members_as_percent_of_their_mean_size": 23.1}}}, {"quantity": "the energy polarised upwards less downwards, in J/m²", "methods_and_checks": ["Each is a shorted, periodic stack at 0 K, relaxed in r²SCAN+rVV10 in VASP from one domain, with interfaces that the learned potential PET-MAD proposed. The other methods are single points on that structure. The electrodes are strained onto the film, by amounts and in cells that can differ between members. An alloy is one ordered arrangement. A stack with an electrode of pure Fe, Co or Ni has collinear spin, and any other has no spin, even if it's magnetic. These energies have no measured values to be checked against. Faces of nearly the same energy can have very different barriers, and the search can miss a lower one. Between HfO₂, Hf₀.₅Zr₀.₅O₂ and ZrO₂ on one electrode, beyond the usual shift between those films, 30% of the barriers differed by over 0.25 eV (14% of their mean), and the worst by 2.5 eV, which can reverse the change on switching. So such a difference may come from the face that was found, and not from the film or electrode."], "members": [{"member": "1 O removed for each outermost cation", "note": "The film is reconstructed at the face that the polarisation points towards, which can move a barrier by several tenths of an eV. It has doubts on the k-mesh and a band edge that may pin a lower method.", "r²SCAN+rVV10": 0.27, "PBEsol": 0.21, "LDA": 0.17, "RPBE": 0.27}, {"member": "1/2 O removed for each outermost cation", "note": "The film is reconstructed at the face that the polarisation points towards, which can move a barrier by several tenths of an eV. It has doubts on the k-mesh.", "r²SCAN+rVV10": 0.09, "PBEsol": 0.07, "LDA": 0.05, "RPBE": 0.12}, {"member": "1/2 O added for each outermost cation", "note": "The film is reconstructed at the face that the polarisation points towards, which can move a barrier by several tenths of an eV. It has doubts on the k-mesh.", "r²SCAN+rVV10": -0.15, "PBEsol": -0.13, "LDA": -0.14, "RPBE": -0.1}, {"member": "1 O added for each outermost cation", "note": "The film is reconstructed at the face that the polarisation points towards, which can move a barrier by several tenths of an eV. It has doubts on the k-mesh.", "r²SCAN+rVV10": -0.34, "PBEsol": -0.3, "LDA": -0.34, "RPBE": -0.22}], "agreement": {"margin": 0.03, "all methods": {"on_each_member's_sign": {"agree": 4, "disagree": 0}, "on_each_pair's_order": {"agree": 6, "disagree": 0}}, "PBEsol against r²SCAN+rVV10": {"on_each_member's_sign": {"agree": 4, "disagree": 0}, "on_each_pair's_order": {"agree": 6, "disagree": 0}, "mean_difference": -0.005, "mean_absolute_difference_as_percent_of_the_mean_size": 16.5, "mean_absolute_difference_in_changes_between_members_as_percent_of_their_mean_size": 16.4}, "LDA against r²SCAN+rVV10": {"on_each_member's_sign": {"agree": 4, "disagree": 0}, "on_each_pair's_order": {"agree": 6, "disagree": 0}, "mean_difference": -0.0325, "mean_absolute_difference_as_percent_of_the_mean_size": 17.6, "mean_absolute_difference_in_changes_between_members_as_percent_of_their_mean_size": 17.9}, "RPBE against r²SCAN+rVV10": {"on_each_member's_sign": {"agree": 4, "disagree": 0}, "on_each_pair's_order": {"agree": 6, "disagree": 0}, "mean_difference": 0.05, "mean_absolute_difference_as_percent_of_the_mean_size": 23.5, "mean_absolute_difference_in_changes_between_members_as_percent_of_their_mean_size": 18.4}}}, {"quantity": "the energy of the change, with the film polarised upwards, in eV for each atom or OH added, removed or replaced, against the gases' molecules", "methods_and_checks": ["Each is a shorted, periodic stack at 0 K, relaxed in r²SCAN+rVV10 in VASP from one domain, with interfaces that the learned potential PET-MAD proposed. The other methods are single points on that structure. The electrodes are strained onto the film, by amounts and in cells that can differ between members. An alloy is one ordered arrangement. A stack with an electrode of pure Fe, Co or Ni has collinear spin, and any other has no spin, even if it's magnetic. These energies have no measured values to be checked against. Faces of nearly the same energy can have very different barriers, and the search can miss a lower one. Between HfO₂, Hf₀.₅Zr₀.₅O₂ and ZrO₂ on one electrode, beyond the usual shift between those films, 30% of the barriers differed by over 0.25 eV (14% of their mean), and the worst by 2.5 eV, which can reverse the change on switching. So such a difference may come from the face that was found, and not from the film or electrode."], "members": [{"member": "1 O removed for each outermost cation", "note": "The film is reconstructed at the face that the polarisation points towards, which can move a barrier by several tenths of an eV. It has doubts on the k-mesh and a band edge that may pin a lower method.", "r²SCAN+rVV10": 4.78, "PBEsol": 4.46, "LDA": 4.91, "RPBE": 3.92}, {"member": "1/2 O removed for each outermost cation", "note": "The film is reconstructed at the face that the polarisation points towards, which can move a barrier by several tenths of an eV. It has doubts on the k-mesh.", "r²SCAN+rVV10": 4.66, "PBEsol": 4.36, "LDA": 4.81, "RPBE": 3.85}, {"member": "1/2 O added for each outermost cation", "note": "The film is reconstructed at the face that the polarisation points towards, which can move a barrier by several tenths of an eV. It has doubts on the k-mesh.", "r²SCAN+rVV10": -4.49, "PBEsol": -4.17, "LDA": -4.62, "RPBE": -3.69}, {"member": "1 O added for each outermost cation", "note": "The film is reconstructed at the face that the polarisation points towards, which can move a barrier by several tenths of an eV. It has doubts on the k-mesh.", "r²SCAN+rVV10": -4.3, "PBEsol": -3.99, "LDA": -4.49, "RPBE": -3.38}], "agreement": {"margin": 0.05, "all methods": {"on_each_member's_sign": {"agree": 4, "disagree": 0}, "on_each_pair's_order": {"agree": 6, "disagree": 0}}, "PBEsol against r²SCAN+rVV10": {"on_each_member's_sign": {"agree": 4, "disagree": 0}, "on_each_pair's_order": {"agree": 6, "disagree": 0}, "mean_difference": 0.0025, "mean_absolute_difference_as_percent_of_the_mean_size": 6.9, "mean_absolute_difference_in_changes_between_members_as_percent_of_their_mean_size": 6.9}, "LDA against r²SCAN+rVV10": {"on_each_member's_sign": {"agree": 4, "disagree": 0}, "on_each_pair's_order": {"agree": 6, "disagree": 0}, "mean_difference": -0.01, "mean_absolute_difference_as_percent_of_the_mean_size": 3.3, "mean_absolute_difference_in_changes_between_members_as_percent_of_their_mean_size": 3.5}, "RPBE against r²SCAN+rVV10": {"on_each_member's_sign": {"agree": 4, "disagree": 0}, "on_each_pair's_order": {"agree": 6, "disagree": 0}, "mean_difference": 0.0125, "mean_absolute_difference_as_percent_of_the_mean_size": 18.6, "mean_absolute_difference_in_changes_between_members_as_percent_of_their_mean_size": 18.9}}}, {"quantity": "the energy of the change, with the film polarised downwards, in eV for each atom or OH added, removed or replaced, against the gases' molecules", "methods_and_checks": ["Each is a shorted, periodic stack at 0 K, relaxed in r²SCAN+rVV10 in VASP from one domain, with interfaces that the learned potential PET-MAD proposed. The other methods are single points on that structure. The electrodes are strained onto the film, by amounts and in cells that can differ between members. An alloy is one ordered arrangement. A stack with an electrode of pure Fe, Co or Ni has collinear spin, and any other has no spin, even if it's magnetic. These energies have no measured values to be checked against. Faces of nearly the same energy can have very different barriers, and the search can miss a lower one. Between HfO₂, Hf₀.₅Zr₀.₅O₂ and ZrO₂ on one electrode, beyond the usual shift between those films, 30% of the barriers differed by over 0.25 eV (14% of their mean), and the worst by 2.5 eV, which can reverse the change on switching. So such a difference may come from the face that was found, and not from the film or electrode."], "members": [{"member": "1 O removed for each outermost cation", "note": "The film is reconstructed at the face that the polarisation points towards, which can move a barrier by several tenths of an eV. It has doubts on the k-mesh and a band edge that may pin a lower method.", "r²SCAN+rVV10": 4.56, "PBEsol": 4.29, "LDA": 4.77, "RPBE": 3.7}, {"member": "1/2 O removed for each outermost cation", "note": "The film is reconstructed at the face that the polarisation points towards, which can move a barrier by several tenths of an eV. It has doubts on the k-mesh.", "r²SCAN+rVV10": 4.51, "PBEsol": 4.24, "LDA": 4.73, "RPBE": 3.65}, {"member": "1/2 O added for each outermost cation", "note": "The film is reconstructed at the face that the polarisation points towards, which can move a barrier by several tenths of an eV. It has doubts on the k-mesh.", "r²SCAN+rVV10": -4.24, "PBEsol": -3.95, "LDA": -4.38, "RPBE": -3.52}, {"member": "1 O added for each outermost cation", "note": "The film is reconstructed at the face that the polarisation points towards, which can move a barrier by several tenths of an eV. It has doubts on the k-mesh.", "r²SCAN+rVV10": -4.02, "PBEsol": -3.75, "LDA": -4.21, "RPBE": -3.19}], "agreement": {"margin": 0.05, "all methods": {"on_each_member's_sign": {"agree": 4, "disagree": 0}, "on_each_pair's_order": {"agree": 5, "disagree": 0, "too_close_to_tell": 1}}, "PBEsol against r²SCAN+rVV10": {"on_each_member's_sign": {"agree": 4, "disagree": 0}, "on_each_pair's_order": {"agree": 5, "disagree": 0, "too_close_to_tell": 1}, "mean_difference": 0.005, "mean_absolute_difference_as_percent_of_the_mean_size": 6.3, "mean_absolute_difference_in_changes_between_members_as_percent_of_their_mean_size": 6.4}, "LDA against r²SCAN+rVV10": {"on_each_member's_sign": {"agree": 4, "disagree": 0}, "on_each_pair's_order": {"agree": 5, "disagree": 0, "too_close_to_tell": 1}, "mean_difference": 0.025, "mean_absolute_difference_as_percent_of_the_mean_size": 4.4, "mean_absolute_difference_in_changes_between_members_as_percent_of_their_mean_size": 4.5}, "RPBE against r²SCAN+rVV10": {"on_each_member's_sign": {"agree": 4, "disagree": 0}, "on_each_pair's_order": {"agree": 5, "disagree": 0, "too_close_to_tell": 1}, "mean_difference": -0.0425, "mean_absolute_difference_as_percent_of_the_mean_size": 18.9, "mean_absolute_difference_in_changes_between_members_as_percent_of_their_mean_size": 19.0}}}]}